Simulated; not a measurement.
{"formula": "LiMgPSe4", "space_group": "I-4", "property": "relaxed structure and formation energy", "method": {"name": "r²SCAN+rVV10", "program": "dft"}, "notes": ["A learned potential took the relaxation's first steps, and DFT finished it. No distortion of lower symmetry was looked for, except any that an order of spins or orbitals brings, so the crystal may be unstable against one.", "The hull is built from a list of measured and predicted phases of these elements, in the same method. Most of those were relaxed by a learned potential and then loosely by DFT, which in a few left the potential's cell as it was.", "Our list of phases has no other structure of this formula, so none was compared.", "The gap in r²SCAN+rVV10 is typically 20 to 30% too narrow, by our tests."], "values": {"formation_energy_eV_per_atom": -0.766, "energy_above_hull_meV_per_atom": 77, "cohesive_energy_eV_per_atom": 3.31, "band_gap_eV": 2.01, "gap_is_direct": false, "least_direct_gap_eV": 2.34, "density_g_per_cm3": 3.46, "volume_Å3_per_atom": 25.92, "magnetic_order": "none", "dimensions_of_bonding": 3, "is_polar": false, "nearest_neighbours_Å": {"P–Se": 2.21, "Li–Se": 2.52, "Mg–Se": 2.58}, "neighbours": {"Li": "4 Se at 2.52 Å [LiSe₄ tetrahedron, angles 104 to 122°]", "Mg": "4 Se at 2.58 Å [MgSe₄ tetrahedron, angles 103 to 123°]", "P": "4 Se at 2.21 Å", "Se": "1 P at 2.21 Å, 1 Li at 2.52 Å and 1 Mg at 2.58 Å"}, "lowest_mixture_of_other_formulas": [{"formula": "Li4P2Se6", "space_group": "P-3m1", "share_of_atoms": 0.429, "formation_energy_eV_per_atom": -0.858, "structure_is_by_analogy": true}, {"formula": "Mg2P2Se6", "space_group": "R-3", "share_of_atoms": 0.357, "formation_energy_eV_per_atom": -0.729, "structure_is_from": "the Materials Project"}, {"formula": "MgSe2", "space_group": "Pa-3", "share_of_atoms": 0.214, "formation_energy_eV_per_atom": -1.004, "structure_is_from": "the Materials Project"}], "energy_above_that_mixture_meV_per_atom": 77}, "structure": {"cell": {"a": 6.264, "c": 9.249}, "sites": [["Li", "2a", 0, 0, 0], ["Mg", "2b", 0, 0, 0.5], ["P", "2c", 0, 0.5, 0.25], ["Se", "8g", 0.2145, 0.2788, 0.1331]], "relaxed_in": "r²SCAN+rVV10", "before_relaxation": {"source": "a calculated one from the Alexandria database", "space_group": "I-4", "cell": {"a": 6.332, "c": 9.519}, "sites": [["Li", "2a", 0, 0, 0], ["Mg", "2b", 0, 0, 0.5], ["P", "2c", 0, 0.5, 0.25], ["Se", "8g", 0.2146, 0.2809, 0.1338]]}}, "notes_on_the_results": {"notes": ["Through its 4 Se, Li shares corners with 4 Mg and 4 P. Through its 4 Se, Mg shares corners with 4 Li and 4 P. Through its 4 Se, P shares corners with 4 Li and 4 Mg.", "The formation energy is relative to bcc Li, hcp Mg, black P (measured enthalpies usually start from red P or else from white P, which lies higher) and trigonal Se.", "No moments survive from a start with parallel spins.", "The band gap is indirect, from the zone-boundary point k = (0.5, 0.5, 0) to the zone-boundary point k = (0, 0, 1). The least direct gap lies at the zone-boundary point k = (0, 0, 1). Here k is in the reciprocal axes of the conventional cell."], "on_the_method": {"known_error": "On compounds with a large volume per atom in our tests, it missed measured formation enthalpies by 0.06 eV per atom and volumes by 1.7% on average. Its competing phases and elements may have used any of our builds. Put on one zero, their energies agreed within 0.13 meV per atom in nine of ten, but about one magnetic run in fifty ended in another state."}}, "run_times": {"relaxation_and_ground_state": ["The learned potential PET-MAD, first guess at the structure, which DFT may not use (7 atoms): 10 s on 4 vCPUs (AMD EPYC).", "r²SCAN+rVV10 single point, 2 runs (7 atoms): 13 s (6×6×6 k-mesh) and 15 s (4×4×4 k-mesh, spin-polarised) on 4 vCPUs (Intel Xeon).", "r²SCAN+rVV10 relaxation (7 atoms, 4×4×4 k-mesh, 6 steps): 21 s on 4 vCPUs (Intel Xeon).", "r²SCAN+rVV10 single point with band energies, 2 runs (7 atoms, 4×4×4 k-mesh): 8 s (bands at 17 k-points) and 14 s (bands at 62 k-points) on 4 vCPUs (Intel Xeon).", "Together these used 5.4 vCPU-minutes."]}}